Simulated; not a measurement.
{"formula": "Y3IrAl3SnGe", "space_group": "P-6", "property": "Bader charges", "method": {"name": "r²SCAN, with Bader's analysis of the density", "program": "our DFT code", "known_error": "In our tests on over 100 crystals, our DFT code's and VASP's mean charges of an element differed by 0.01 e in the median, and by about 0.3 e at most, in perchlorates, where our DFT code's match a calculation with all the electrons."}, "notes": ["A Bader charge is not an oxidation state: in a salt it's usually smaller, and in an alloy it also counts how the atoms share the space.", "Our own script averages the atoms' charges, and gives any maximum of the density on a bond between two like atoms of a non-metal or metalloid to those atoms.", "Electrons between the atoms, as in an electride, count as an atom's unless the density has a maximum there.", "The values leave out spin–orbit coupling."], "values": {"mean_charges_e": {"Y": 1.6, "Ir": -4.23, "Al": 1.26, "Sn": -2.15, "Ge": -2.2}, "mean_basin_volumes_Å3": {"Y": 15.9, "Ir": 38.2, "Al": 11.4, "Sn": 35.4, "Ge": 30.9}}, "structure": {"cell": {"a": 7.104, "c": 4.27}, "sites": [["Y", "3j", 0.4113, 0.0106, 0], ["Ir", "1a", 0, 0, 0], ["Al", "3k", 0.2246, 0.2198, 0.5], ["Sn", "1d", "1/3", "2/3", 0.5], ["Ge", "1f", "2/3", "1/3", 0.5]], "relaxed_in": "r²SCAN", "starting_structure": "a calculated one from the Open Quantum Materials Database"}, "ground_state": {"method": "r²SCAN", "program": "our DFT code", "energy_above_hull_meV_per_atom": 33, "magnetic_order": "none"}, "run_times": {"this_property": ["Our DFT code, r²SCAN single point with Bader charges (9 atoms, 588 k-points): 64 s on 4 vCPUs (Intel Xeon)."]}}